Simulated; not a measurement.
{"formula": "Cr2TeSe2", "space_group": "Immm", "property": "Bader charges", "method": {"name": "r²SCAN, with Bader's analysis of the density", "program": "our DFT code", "known_error": "In our tests on over 100 crystals, our DFT code's and VASP's mean charges of an element differed by 0.01 e in the median, and by about 0.3 e at most, in perchlorates, where our DFT code's match a calculation with all the electrons."}, "notes": ["A Bader charge is not an oxidation state: in a salt it's usually smaller, and in an alloy it also counts how the atoms share the space.", "Our own script averages the atoms' charges, and gives any maximum of the density on a bond between two like atoms of a non-metal or metalloid to those atoms.", "Electrons between the atoms, as in an electride, count as an atom's unless the density has a maximum there.", "The values leave out spin–orbit coupling.", "The remaining notes are on the crystal's structure and ground state.", "Without a U, r²SCAN can turn an insulating sulfide or selenide with moments into a metal, as r²SCAN did GaV₄S₈ in our tests, though most such metals had no gap in HSE06 either.", "r²SCAN can give a metal moments that are too large, or that the real one lacks, and can choose the wrong order.", "r²SCAN's large moments on Cr made several metals' volumes over 5% too large in our tests."], "values": {"mean_charges_e": {"Cr": 1.18, "Te": -0.73, "Se": -0.81}, "mean_basin_volumes_Å3": {"Cr": 11.4, "Te": 38.3, "Se": 27.4}}, "structure": {"cell": {"a": 3.759, "b": 5.042, "c": 12.216}, "sites": [["Cr", "4i", 0, 0, 0.1638], ["Te", "2b", 0, 0.5, 0.5], ["Se", "4j", 0.5, 0, 0.3033]], "relaxed_in": "r²SCAN", "starting_structure": "a calculated one from the Alexandria database"}, "ground_state": {"method": "r²SCAN", "program": "our DFT code", "energy_above_hull_meV_per_atom": 114, "magnetic_order": "ferromagnetic"}, "run_times": {"this_property": ["Our DFT code, r²SCAN single point with Bader charges (5 atoms, 784 k-points, spin-polarised): 96 s on 4 vCPUs (Intel Xeon)."]}}